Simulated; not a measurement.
{"formula": "YB2C", "space_group": "P4_2/mbc", "property": "relaxed structure and formation energy", "method": {"name": "r²SCAN", "program": "dft", "known_error": "On alloys and other crystals with few anions or none in our tests, it missed measured formation enthalpies by 0.05 eV per atom and volumes by 1.5% on average. Its competing phases and elements may have used any of our builds. Put on one zero, their energies agreed within 0.13 meV per atom in nine of ten, but about one magnetic run in fifty ended in another state."}, "notes": ["A learned potential took the relaxation's first steps, and DFT finished it. No distortion of lower symmetry was looked for, except any that an order of spins or orbitals brings, so the crystal may be unstable against one.", "The hull is built from a list of measured and predicted phases of these elements, in the same method. Most of those were relaxed by a learned potential and then loosely by DFT, which in a few left the potential's cell as it was.", "In our tests the cohesive energies of 22 transition metals missed by 0.4 eV per atom on average, and a compound carries its elements' errors in proportion.", "The states at the Fermi level are averaged over about 0.1 eV.", "A label such as B1 counts that element's sites, in the structure's order.", "The formation energy is relative to hcp Y (ferromagnetic in r²SCAN, unlike the real metal; the moments lower that metal by about 40 meV per Y atom), α-rhombohedral B and graphite."], "values": {"formation_energy_eV_per_atom": -0.611, "energy_above_hull_meV_per_atom": 0, "cohesive_energy_eV_per_atom": 6.64, "band_gap_eV": 0.0, "states_at_fermi_level_per_eV_per_atom": 0.12, "unenhanced_sommerfeld_coefficient_mJ_per_K2_per_mol_of_atoms": 0.28, "density_g_per_cm3": 4.72, "volume_Å3_per_atom": 10.78, "magnetic_order": "none", "dimensions_of_bonding": 3, "is_polar": false, "nearest_neighbours_Å": {"B–C": 1.6, "Y–C": 2.6}, "neighbours": {"Y": "4 C (2 at 2.60 and 2 at 2.61 Å), 10 B at 2.64 to 2.79 Å and 7 Y (4 at 3.49, 1 at 3.66 and 2 at 3.74 Å)", "B1": "2 C at 1.62 and 1.63 Å, 2 B at 1.75 and 2.11 Å and 4 Y (2 at 2.64 and 2 at 2.66 Å)", "B2": "1 C at 1.60 Å, 2 B at 1.75 and 1.85 Å and 6 Y (4 at 2.77 and 2 at 2.79 Å)", "C": "3 B (1 at 1.60, 1 at 1.62 and 1 at 1.63 Å) and 4 Y (2 at 2.60 and 2 at 2.61 Å)"}, "lowest_mixture_of_other_formulas": [{"formula": "Y2B3C2", "space_group": "Cmmm", "share_of_atoms": 0.583, "formation_energy_eV_per_atom": -0.607, "structure_is_from": "the Materials Project"}, {"formula": "YB4", "space_group": "P4/mbm", "share_of_atoms": 0.208, "formation_energy_eV_per_atom": -0.66, "structure_is_from": "the Materials Project"}, {"formula": "YB2C2", "space_group": "P4/mbm", "share_of_atoms": 0.208, "formation_energy_eV_per_atom": -0.537, "structure_is_from": "the Materials Project"}], "energy_above_that_mixture_meV_per_atom": -8}, "structure": {"cell": {"a": 6.789, "c": 7.483}, "sites": [["Y", "8g", 0.1908, 0.6908, 0.25], ["B", "8h", 0.0344, 0.1514, 0], ["B", "8h", 0.0948, 0.4025, 0], ["C", "8h", 0.1772, 0.9593, 0]], "relaxed_in": "r²SCAN", "before_relaxation": {"source": "a calculated one from the Materials Project", "space_group": "P4_2/mbc", "cell": {"a": 6.792, "c": 7.479}, "sites": [["Y", "8g", 0.1908, 0.6908, 0.25], ["B", "8h", 0.0343, 0.1514, 0], ["B", "8h", 0.0948, 0.4025, 0], ["C", "8h", 0.1774, 0.9592, 0]]}}, "notes_on_the_results": {"notes": ["Through its 4 C, Y shares edges with 2 Y, and corners with 8 Y (Y–C–Y 84 to 157°). That count leaves out B.", "Another structure of this formula, one built by analogy with a form of LuB₂C, in space group Pbam, is level with the crystal, and has nearly the same volume.", "The relaxed crystal is itself among the listed phases, one from the Materials Project, and the Materials Project or the COD lists a sample in its space group.", "No moments survive from a start with parallel spins."]}, "run_times": {"relaxation_and_ground_state": ["The learned potential PET-MAD, first guess at the structure, which DFT may not use (32 atoms): 18 s on 4 vCPUs (Intel Xeon).", "r²SCAN single point, 2 runs (32 atoms): 13 s (96 k-points, light settings) and 22 s (36 k-points, spin-polarised) on 4 vCPUs (AMD EPYC).", "r²SCAN single point, 2 runs (32 atoms): 9 s (96 k-points, spin-polarised, light settings) and 10 s (250 k-points) on 16 vCPUs (AMD EPYC).", "r²SCAN relaxation (32 atoms, 108 k-points, 6 steps): 11 s on 16 vCPUs (AMD EPYC).", "r²SCAN single point with band energies (32 atoms, 128 k-points, bands at 88 k-points): 20 s on 16 vCPUs (AMD EPYC).", "Together these used 17 vCPU-minutes."]}}